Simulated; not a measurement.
{"formula": "MgCoSn4", "space_group": "I4/mcm", "property": "electric field gradients and quadrupole couplings", "method": {"name": "r²SCAN", "program": "dft", "known_error": "In our tests on 74 crystals, none a known magnet or with a U, 83 quadrupole couplings lay typically 10% from the measured ones, but small ones can be far off, and in four salts with nearly degenerate d orbitals Fe's Mössbauer splittings were mostly 1.6 to 3 times too large."}, "notes": ["Spin–orbit coupling is left out, which can move the gradients at and beside Sn. In our tests it moved some heavy elements' by next to nothing, and Bi's in Bi₂Se₃ by over half.", "The gradients are those of the magnetic state, whose order, uneven filling of the orbitals or slight distortion can give a site a gradient or an asymmetry that the structure's symmetry forbids.", "The remaining notes are on the crystal's structure and ground state.", "r²SCAN puts the magnetic metals Cr, Fe and Co too low in energy beside many of their compounds, so one that has been made can seem unstable, most of all where that element is among its competing phases. r²SCAN puts grey tin, the reference for Sn, about 0.1 eV per atom too far below white tin, the metal (against the real difference in Mehl et al., arXiv:2010.07168). So a metal's formation energy can be about 0.1 eV too high for each Sn atom, as our fit to measured intermetallics also finds, with a wide scatter. That changes its energy above the hull only where elemental Sn is a competing phase.", "r²SCAN can give a metal moments that are too large, or that the real one lacks, and can choose the wrong order."], "caution": "Some of these results are doubtful; see the notes after them.", "values": {"sites": null}, "structure": {"cell": {"a": 6.667, "c": 11.729}, "sites": [["Mg", "4c", 0, 0, 0], ["Co", "4a", 0, 0, 0.25], ["Sn", "16l", 0.1591, 0.6591, 0.1413]], "relaxed_in": "r²SCAN", "starting_structure": "a calculated one, made by putting other elements into a structure from the Materials Project or the Crystallography Open Database and relaxing it with the learned potential PET-OMat"}, "ground_state": {"method": "r²SCAN", "program": "dft", "energy_above_hull_meV_per_atom": 127, "magnetic_order": "ferromagnetic"}, "notes_on_the_results": {"notes": ["The gradients are for atoms at rest. Vzz is the tensor's principal value of largest size, in 10²¹ V/m², and η its asymmetry. C_Q is the size of eQVzz/h, for ⁵⁹Co, which has spin 7/2 and Q = +420 mb (Stone, IAEA, INDC(NDS)-0833, 2021). None is given as a value, since a gradient at Co didn't settle.", "The gradient at Co didn't settle, since its Vzz of about −0.21 changes by 0.08 on a coarser mesh of k-points.", "Vzz at other sites: Mg −1.20, Sn −7.15.", "At another element's site that isn't called unsure, a coarser mesh of k-points may change the gradient by up to a quarter, or by 0.04 × 10²¹ V/m² where it is small."]}, "run_times": {"this_property": ["r²SCAN single point with electric field gradients, 2 runs (12 atoms, spin-polarised): 31 s (432 k-points) and 52 s (800 k-points) on 16 vCPUs (AMD EPYC)."]}}